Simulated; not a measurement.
{"formula": "C7H13FeNO9", "space_group": "P-1", "property": "relaxed structure and formation energy", "method": {"name": "r²SCAN+U+rVV10 (U = 2.5 eV on Fe)", "program": "dft", "known_error": "On molecular and organic crystals with hydrogen in our tests, none with a Hubbard U, it put 14 formation energies 0.1 eV per atom below their measured enthalpies, and made volumes 5% too small, on average. Its competing phases and elements may have used one too. Put on one zero, their energies agreed within 0.13 meV per atom in nine of ten, but about one magnetic run in fifty ended in another state."}, "notes": ["The hull is built from a list of measured and predicted phases of these elements, in the same method. Most of those were relaxed by a learned potential and then loosely by DFT, which in a few left the potential's cell as it was.", "The energies of the metals with a U, and of O₂, F₂ and Cl₂, each have a shift that is fitted to measured formation enthalpies.", "The formation energy leaves out zero-point energy, which matters with so much hydrogen.", "An organic compound can lie far above the hull and still keep, since its bonds change only over high barriers.", "The groups are judged by their atoms' distances, and leave out bonds to metals.", "A label such as H1 counts that element's sites, in the structure's order.", "The formation energy is relative to N₂ molecules, H₂ molecules, Fe's fitted energy, graphite and O₂'s fitted energy.", "Our list of phases has no other structure of this formula, so none was compared.", "In our tests on oxides, the gap in r²SCAN with a U missed measured ones by 0.5 eV on average, and was about as often too wide as too narrow.", "r²SCAN+U+rVV10 can choose the wrong magnetic order, or give one to a crystal that really has none."], "caution": "Some of these results are doubtful; see the notes after them.", "values": {"formation_energy_eV_per_atom": -0.817, "energy_above_hull_meV_per_atom": 100, "band_gap_eV": 1.34, "gap_is_direct": false, "least_direct_gap_eV": 1.35, "density_g_per_cm3": 1.95, "volume_Å3_per_atom": 8.54, "magnetic_order": "ferrimagnetic", "kind_of_order_is_decided_in_this_method": false, "net_moment_μB_per_formula_unit": 0.0, "covalent_groups_of_non_metals_per_formula_unit": {"C7H3NO4": 1, "H2O": 5}, "dimensions_of_bonding": 1, "is_polar": false, "nearest_neighbours_Å": {"H–O": 0.97, "H–C": 1.08, "C–O": 1.25, "N–C": 1.33, "C–C": 1.38, "Fe–O": 2.03}, "neighbours": {"N": "2 C at 1.33 and 1.35 Å (119° apart) and 1 Fe at 2.16 Å", "H1, H4 and H8": "1 C at 1.08 Å", "H2, H5, H6, H7, H9, H10 and H13": "1 O at 0.97 to 0.99 Å, facing 1 O at 1.75 to 2.00 Å (O–H···O 152 to 172°)", "H3": "1 O at 0.97 Å, facing 1 O at 2.00 Å (O–H···O 158°)", "H11 and H12": "1 O at 0.99 to 1.00 Å, facing 1 O at 1.64 to 1.75 Å (O–H···O 170 to 177°)", "Fe1": "4 O (2 at 2.03 and 2 at 2.16 Å) and 2 N at 2.16 Å [FeO₄N₂ octahedron, angles 79 to 101°]", "Fe2": "6 O (2 at 2.10, 2 at 2.14 and 2 at 2.15 Å) [FeO₆ octahedron, angles 83 to 97°]", "C1": "1 N at 1.35 Å and 2 C at 1.38 and 1.50 Å", "C2 and C4": "1 H at 1.08 Å and 2 C at 1.38 to 1.39 Å (C–C–C 118 to 119°)", "C3 and C7": "2 O at 1.25 to 1.27 Å (124 to 125° apart) and 1 C at 1.50 to 1.51 Å", "C5": "1 H at 1.08 Å, 1 N at 1.33 Å and 1 C at 1.40 Å (N–C–C 123°)", "C6": "3 C (1 at 1.39, 1 at 1.40 and 1 at 1.51 Å)", "O1 and O6": "2 H at 0.97 Å (104 to 108° apart)", "O2 and O4": "1 C at 1.25 to 1.27 Å and 1 Fe at 2.03 to 2.14 Å (C–O–Fe 117 to 122°)", "O3, O5 and O8": "2 H at 0.98 to 1.00 Å (105 to 109° apart) and 1 Fe at 2.10 to 2.16 Å", "O7 and O9": "1 C at 1.26 Å"}, "lowest_mixture_of_other_formulas": [{"formula": "H2O", "space_group": "R-3", "share_of_atoms": 0.387, "formation_energy_eV_per_atom": -1.085, "structure_is_from": "the Materials Project"}, {"formula": "(NH4)2CO3·H2O", "space_group": "Pnma", "share_of_atoms": 0.274, "formation_energy_eV_per_atom": -0.868, "structure_is_from": "OQMD"}, {"formula": "C", "share_of_atoms": 0.177}, {"formula": "FeCO3", "space_group": "C2/c", "share_of_atoms": 0.161, "formation_energy_eV_per_atom": -1.604, "structure_is_from": "the Materials Project"}], "energy_above_that_mixture_meV_per_atom": 100}, "structure": {"cell": {"a": 6.989, "b": 9.016, "c": 8.962, "alpha": 89.27, "beta": 99.72, "gamma": 107.84}, "sites": [["N", "2i", 0.1031, 0.2483, 0.9666], ["H", "2i", 0.01, 0.5459, 0.3334], ["H", "2i", -0.0702, 0.1417, 0.302], ["H", "2i", 0.0677, 0.772, 0.5518], ["H", "2i", 0.2276, 0.672, 0.8381], ["H", "2i", 0.202, 0.1466, 0.4963], ["H", "2i", 0.3548, 0.566, 0.4464], ["H", "2i", 0.3479, 0.049, 0.8759], ["H", "2i", 0.2854, 0.336, 0.1722], ["H", "2i", 0.304, 0.8889, 0.9539], ["H", "2i", 0.3845, 0.4927, 0.6058], ["H", "2i", 0.4224, 0.7387, 0.6338], ["H", "2i", 0.3807, 0.2141, 0.6349], ["H", "2i", 0.4024, 0.1233, 0.265], ["Fe", "1a", 0, 0, 0], ["Fe", "1f", 0.5, 0, 0.5], ["C", "2i", 0.0186, 0.2817, 0.8287], ["C", "2i", 0.0599, 0.4322, 0.7784], ["C", "2i", 0.1337, 0.8539, 0.2635], ["C", "2i", 0.1912, 0.5534, 0.875], ["C", "2i", 0.2255, 0.3654, 0.0599], ["C", "2i", 0.273, 0.5209, 0.0196], ["C", "2i", 0.4048, 0.6503, 0.1311], ["O", "2i", 0.021, 0.2175, 0.3794], ["O", "2i", 0.1582, -0.0115, 0.2099], ["O", "2i", 0.2366, 0.9573, 0.8954], ["O", "2i", 0.2326, 0.8281, 0.3853], ["O", "2i", 0.3052, 0.1192, 0.5712], ["O", "2i", 0.3264, 0.5657, 0.5487], ["O", "2i", 0.433, 0.7878, 0.0892], ["O", "2i", 0.4579, 0.8462, 0.6787], ["O", "2i", 0.4772, 0.6137, 0.2602]], "relaxed_in": "r²SCAN+U+rVV10 (U = 2.5 eV on Fe)", "before_relaxation": {"source": "a measured one from the Crystallography Open Database", "space_group": "P-1", "cell": {"a": 7.098, "b": 8.922, "c": 9.72, "alpha": 90.94, "beta": 101.38, "gamma": 108.11}, "sites": [["N", "2i", 0.0961, 0.2435, 0.9631], ["H", "2i", 0.0126, 0.5679, 0.305], ["H", "2i", 0.0399, 0.1895, 0.3141], ["H", "2i", 0.0871, 0.827, 0.5904], ["H", "2i", 0.2111, 0.6449, 0.8421], ["H", "2i", 0.2132, 0.1145, 0.5373], ["H", "2i", 0.2511, 0.4529, 0.5088], ["H", "2i", 0.2712, 0.0194, 0.8463], ["H", "2i", 0.2839, 0.3504, 0.1372], ["H", "2i", 0.3208, 0.9646, 0.9724], ["H", "2i", 0.3537, 0.4795, 0.6282], ["H", "2i", 0.3576, 0.7419, 0.6286], ["H", "2i", 0.415, 0.2017, 0.6279], ["H", "2i", 0.454, 0.143, 0.2844], ["Fe", "1a", 0, 0, 0], ["Fe", "1f", 0.5, 0, 0.5], ["C", "2i", 0.0076, 0.2691, 0.8333], ["C", "2i", 0.0486, 0.4176, 0.7853], ["C", "2i", 0.1446, 0.8738, 0.2523], ["C", "2i", 0.1811, 0.5438, 0.873], ["C", "2i", 0.2233, 0.3672, 0.0474], ["C", "2i", 0.2698, 0.5216, 0.0065], ["C", "2i", 0.4095, 0.6587, 0.1093], ["O", "2i", 0.0337, 0.212, 0.3981], ["O", "2i", 0.1748, 0.0047, 0.197], ["O", "2i", 0.2213, 0.9571, 0.9046], ["O", "2i", 0.2348, 0.8533, 0.3701], ["O", "2i", 0.3315, 0.1187, 0.5803], ["O", "2i", 0.3409, 0.5327, 0.5572], ["O", "2i", 0.4347, 0.7939, 0.0688], ["O", "2i", 0.4411, 0.835, 0.6494], ["O", "2i", 0.4903, 0.6287, 0.2262]]}}, "measured": ["The calculation began from the structure of COD 2217570 (Acta Crystallographica E, 2008, doi:10.1107/S1600536808002043)."], "notes_on_the_results": {"notes": ["DFT reaches this structure both by itself and after a learned potential has taken the relaxation's first steps. No distortion of lower symmetry was looked for, except any that an order of spins or orbitals brings, so the crystal may be unstable against one.", "The lowest orders that were compared lie within 1 meV per magnetic atom of each other, so in this method the crystal would order only below about 10 K, if at all, unless other pairs of spins couple more strongly.", "Its volume ends 7% smaller and its cell's c ends 8% shorter than in the measured structure from which it began. The calculation leaves out thermal and zero-point expansion.", "The strongest bonds, judged by their lengths, form chains and separate H₂O groups, and the shortest contact between those is H–O at 1.64 Å. Between atoms other than H it is O–O at 2.62 Å.", "The magnetic order is undecided, since the lowest states are too close to rank with confidence. Its opposed Fe moments are equal, as in an antiferromagnet, and it counts as ferrimagnetic only because no symmetry relates their sites.", "Occupations of the d shells' natural orbitals, out of 1 for each spin, with U = 2.5 eV on Fe: Fe1, majority 1.00 × 3, 0.99 × 2 and minority 0.94, 0.14, 0.09, 0.03, 0.01; Fe2, majority 1.00 × 4, 0.99 and minority 0.96, 0.12, 0.09, 0.03, 0.01.", "The electrons with a U may settle in several states, and this is the lowest that a search found in this cell.", "The band gap runs from the top of the valence bands at the zone-boundary point k = (0.5, 0, −0.5) in the spin of the positive moments to the bottom of the conduction bands at a point near k = (0.21, 0.29, −0.44) in the other. At their nearest, the two edges' k-points lie 0.29 Å⁻¹ apart. The least direct gap within one spin lies at the zone-boundary point k = (0.5, 0, −0.5). Here k is in the reciprocal axes of the conventional cell."]}, "run_times": {"relaxation_and_ground_state": ["The learned potential PET-OMat, first guess at the structure, which DFT may not use (62 atoms): 50 s on 4 vCPUs (AMD EPYC).", "r²SCAN+U+rVV10 single point, 32 runs: from 11 s (62 atoms, 24 k-points, light settings) to 1.9 min (124 atoms, 36 k-points, spin-polarised, light settings) on 16 vCPUs (AMD EPYC), summing to 26 min.", "r²SCAN+U+rVV10 search for the lowest filling of the orbitals, 3 runs (62 atoms, spin-polarised, light settings): from 73 s (8 k-points) to 5.2 min (6 k-points) on 16 vCPUs (AMD EPYC), summing to 9.5 min.", "r²SCAN+U+rVV10 relaxation, 10 runs (spin-polarised): from 38 s (62 atoms, 24 k-points, 2 steps) to 6.5 min (124 atoms, 12 k-points, 16 steps) on 16 vCPUs (AMD EPYC), summing to 27 min.", "r²SCAN+U+rVV10 single point with band energies, 3 runs (62 atoms, 96 k-points, spin-polarised): from 80 s (bands at 15 k-points) to 2.5 min (bands at 107 k-points) on 16 vCPUs (AMD EPYC), summing to 5.4 min.", "Together these used 18 vCPU-hours."]}}